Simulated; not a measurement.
{"property": "migration barrier, by several methods", "host": "HfO2", "host_structure": "polar orthorhombic", "defect": "interstitial Si", "charge": 0, "unpaired_electrons": 0, "definition": "The highest point of the lowest path that was found on which the guest can travel without end in at least one direction, counted from the defect's lowest form (a form is a relaxed local minimum), at a fixed charge and spin. As for diffusion in equilibrium, the path needn't pass through that form, though a guest that starts there has to get out of it first. The guest may take a host atom's site while that atom stays beside it (within 3.3 Å for the lowest form, unless the path has a lower one, and about 4.7 Å on the way, or 0.3 Å more in the larger cell). It leaves out the energy to form the defect, and any trapping at others. That path is r²SCAN's, for travel along [0 0 1]. A rough first look in r²SCAN tried the charges +4, +2 and 0. This one was taken as the lowest of those over part of the gap. It needn't be the stable one at a given Fermi level.", "in_every_method": "The structures are r²SCAN's, in fixed supercells on the host's r²SCAN lattice, and the other methods' values are at those. A method shares the doubts of those that it builds on. There is no zero-point, thermal or spin–orbit term, and the two functionals have no added dispersion term. The values are for supercells with no spin polarisation, and a state with opposite moments on two parts of the defect can be lower.", "check_against_measurements": "The only measured barriers of interstitials in oxides were of H, Li and He in TiO₂, SnO₂ and In₂O₃. The methods agreed far better with each other than with those. The search can miss a lower form or path, which no later method would mend, and a measured barrier can include trapping or be along a harder direction.", "methods": [{"method": "r²SCAN", "program": "dft", "how": "Plane-wave PAW DFT, on the host's r²SCAN lattice, with the supercell fixed and all atoms free. Forms were relaxed from many starts and joined by climbing-image elastic bands, in r²SCAN at 420 eV, in 96 sites with one mean-value k-point. The search then went on from its low forms and hops in 288 sites with the Γ point. In all it took 185 relaxations and 169 bands in r²SCAN. r²SCAN's barrier is from single points on the deciding structures, at 520 eV with one mean-value k-point. Those runs were made earlier, and aren't among the times below.", "known_error": "It missed 5 measured barriers in oxides by 0.42 eV on average (at worst 1.16 too low).", "barrier_eV": 1.42}, {"method": "HSE06", "program": "dft", "how": "r²SCAN's value, plus the change from r²SCAN to HSE06 in self-consistent single points, in 96 sites at 520 eV with one mean-value k-point.", "known_error": "It missed 5 measured barriers in oxides by 0.44 eV on average (at worst 1.17 too low).", "barrier_eV": 1.39}, {"method": "RPA+ on r²SCAN's orbitals", "program": "dft", "how": "r²SCAN's value, plus the change from r²SCAN to exact exchange with random-phase correlation and a local short-range correction, evaluated once on r²SCAN's orbitals. That is for the whole cell of 96 sites at 500 eV, without the cores' correlation, at the one k-point (½, ½, 0).", "known_error": "It missed 5 measured barriers in oxides by 0.47 eV on average (at worst 1.16 too low). Another k-point moved its change by up to 0.24 eV in a test with a small gap, and by 0.03 or less in four others.", "barrier_eV": 1.45, "each_run_with_its_scf": ["51.2 minutes on 60 vCPUs, with 39 GiB", "59.8 minutes on 60 vCPUs, with 39 GiB"]}, {"method": "RPA+ on HSE06's orbitals", "program": "dft", "how": "HSE06's value, plus the change from HSE06 to exact exchange with random-phase correlation and a local short-range correction, evaluated once on HSE06's orbitals. That is for the whole cell of 96 sites at 500 eV, without the cores' correlation, at the one k-point (½, ½, 0).", "known_error": "It missed 5 measured barriers in oxides by 0.47 eV on average (at worst 1.16 too low). Other k-points moved its change by up to 0.05 eV in five hops in Si and Ge.", "barrier_eV": 1.44, "each_run_with_its_scf": ["81.9 minutes on 60 vCPUs, with 60 GiB", "105.1 minutes on 60 vCPUs, with 60 GiB"]}, {"method": "CCSD(T) embedded in RPA+", "program": "dft", "how": "The value in RPA+ on HSE06's orbitals, plus the change when coupled cluster with singles, doubles and perturbative triples replaces it for a region around the defect, in the same cell and at the same k-point. It keeps about 8 to 11 virtual natural orbitals for each occupied one, with an MP2 correction for more. The rest of the crystal stays in RPA+.", "known_error": "It missed 5 measured barriers in oxides by 0.46 eV on average (at worst 1.13 too low). A larger region or more virtual orbitals moved it by up to 0.03 eV in five simple closed-shell hops.", "why_null": "It wasn't run, since a region of whole shells, with all the nearest neighbours of the atoms that change, would have over about 48 occupied orbitals, the limit that was set for these machines' memory.", "barrier_eV": null}], "structures": {"about": "r²SCAN's places in the smaller cell, in Å, of the atoms near the change, at the minimum and then at the saddle, where like atoms are paired by nearness. The saddle needn't lie beside the minimum, so the arrows needn't show a single hop, and an atom's periodic image may be nearer to the guest than the place that is shown.", "unit_cell_ang": [[5.246, 0.0, 0.0], [0.0, 5.03, 0.0], [0.0, 0.0, 5.059]], "supercell_ang": [[10.493, 0.0, 0.0], [5.246, 10.061, 0.0], [5.246, 0.0, 10.118]], "atoms": ["Si 0.00 0.00 0.00 → -0.12 0.20 -0.68", "O -0.86 -0.95 -1.16 → -0.71 -1.67 -1.66", "O 0.97 0.92 -1.05 → 1.17 1.11 -0.12", "O -1.86 1.63 -0.69 → -1.47 1.42 -0.67", "Hf -2.22 -2.65 -2.50 → -2.23 -2.64 -2.55", "Hf 0.00 2.53 0.11 → 0.09 2.79 0.13", "Hf 0.17 -2.64 0.12 → 0.04 -2.55 0.05", "Hf 0.50 -0.26 -2.77 → 0.38 -0.32 -2.98", "Hf 2.69 -0.35 0.08 → 2.82 -0.24 0.09", "O -1.20 -1.32 1.27 → -1.29 -1.42 1.41", "Hf -2.65 -0.15 0.08 → -2.59 -0.27 0.22", "O -1.14 -1.26 -3.73 → -1.24 -1.31 -3.95", "O -1.64 -3.52 -0.68 → -1.71 -3.62 -0.68", "O 2.21 0.70 1.86 → 2.27 0.63 2.08", "O 1.66 -1.61 -1.32 → 1.77 -1.40 -1.25", "O 3.52 1.41 -0.65 → 3.64 1.41 -0.72", "O 2.21 0.72 -3.31 → 2.18 0.72 -3.26", "Hf 0.48 -0.24 2.56 → 0.39 -0.25 2.52", "O 1.64 3.46 -1.23 → 1.66 3.44 -1.23", "O -0.35 1.66 2.24 → -0.47 1.51 1.92", "O -0.43 -3.58 -3.18 → -0.50 -3.72 -3.38", "O -0.51 1.41 -3.30 → -0.50 1.47 -3.30", "O -3.54 -1.59 -1.23 → -3.48 -1.60 -1.20", "O 1.49 3.42 1.28 → 1.50 3.46 1.38", "O 1.65 -1.89 1.39 → 1.48 -1.64 1.29", "Hf 3.01 2.40 -2.48 → 3.04 2.40 -2.51", "O 1.53 -1.68 -3.86 → 1.57 -1.84 -3.85", "O 0.96 -4.31 -0.67 → 0.94 -4.23 -0.73"]}, "run_times": ["r²SCAN single point, in the DFT code, 2 runs (97 atoms): 13 to 14 s each on 16 vCPUs (AMD EPYC).", "HSE06 single point, in the DFT code, 2 runs (97 atoms): 86 to 105 s each on 16 vCPUs (AMD EPYC).", "RPA+ single point on r²SCAN's orbitals, in the DFT code, 2 runs (97 atoms): 3,075 to 3,591 s each on 60 vCPUs (AMD EPYC, Intel Xeon).", "RPA+ single point on HSE06's orbitals, in the DFT code, 2 runs (97 atoms): 4,913 to 6,307 s each on 60 vCPUs (Intel Xeon)."]}